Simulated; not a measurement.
{"series": "on α-cristobalite SiO₂(101) with 4.9 single silanols per nm²: PdL₂ binds at O–H and loses L as HL", "what_changes": "the ligand L", "about": "These values are gathered from the members' own records, and the series may have further members that aren't given here. A pair of members is compared in the methods that have both. The methods disagree on it if two put it in opposite orders, each by more than any stated margin, and it's otherwise too close to tell if one is within that margin. Signs are counted likewise. A percentage is null where the mean size is within the margin. Agreement between methods doesn't show that they're right.", "quantities": [{"quantity": "the adsorption energy, in eV", "methods_and_checks": [{"for": ["acac"], "about": "Plane-wave PAW DFT on slabs in VASP 6.6.1, with no zero-point terms. A learned potential proposed the structures, r²SCAN+rVV10 converged them, and any other method is a single point on those. This sort of step missed our check against measurements. Against 4 measured apparent activation energies, of silanes with silica's OH and of water with Al–CH₃, with zero-point terms added, r²SCAN+rVV10 was off by 0.27 eV on average (31% of their mean size), and too low in 2. On the same structures the error was 0.26 eV (30%) in HSE06-D3(BJ), 0.28 eV (33%) in rev-vdW-DF2, 0.48 eV (56%) in RPBE. Of 5 differences over 0.3 eV between those cases, r²SCAN+rVV10 had the right sign in 3, and was off by 0.45 eV (55%) on average. One reference was measured in supercritical CO₂, and one is our slope through two measured rates. No barrier of a metal precursor, or on a nitride, was checked. As a rough test of energies, one molecule's ligand exchanges in r²SCAN+rVV10 released this share of a whole cycle's measured heat, which includes the film's condensation: 72% for Al₂O₃. These checks, and any counts of repeated searches, are from calculations in our DFT code, another code. On our DFT code's structures for 81 cases, VASP's barriers and energies differed from that code's by a mean 0.016 eV in r²SCAN+rVV10 (1.4% of their mean size), by 0.009 eV or less in HSE06-D3(BJ) and RPBE (under 1%), and by 0.031 eV in rev-vdW-DF2 (3%). In the 38 quickest of 64 cases that were repeated whole, r²SCAN+rVV10's values differed by a median 0.013 eV (1%). But three of those searches ended with another path or site, and had values up to fourfold, or 1.5 eV, apart. RPBE has no dispersion term, so can put a state that dispersion binds, as it does a large adsorbed molecule, far too high. The methods' agreement is therefore also counted without it. A value “on a cluster” is a hybrid's on the slab, corrected to the named method on a cluster that is cut from it, and so isn't independent of that hybrid's."}, {"for": ["hfac"], "about": "Plane-wave PAW DFT on slabs in VASP 6.6.1, with no zero-point terms. A learned potential proposed the structures, r²SCAN+rVV10 converged them, and any other method is a single point on those. This sort of step missed our check against measurements. Against 4 measured apparent activation energies, of silanes with silica's OH and of water with Al–CH₃, with zero-point terms added, r²SCAN+rVV10 was off by 0.27 eV on average (31% of their mean size), and too low in 2. On the same structures the error was 0.26 eV (30%) in HSE06-D3(BJ), 0.28 eV (33%) in rev-vdW-DF2, 0.48 eV (56%) in RPBE. Of 5 differences over 0.3 eV between those cases, r²SCAN+rVV10 had the right sign in 3, and was off by 0.45 eV (55%) on average. One reference was measured in supercritical CO₂, and one is our slope through two measured rates. No barrier of a metal precursor, or on a nitride, was checked. As a rough test of energies, one molecule's ligand exchanges in r²SCAN+rVV10 released this share of a whole cycle's measured heat, which includes the film's condensation: 72% for Al₂O₃. These checks, and any counts of repeated searches, are from calculations in our DFT code, another code. On our DFT code's structures for 81 cases, VASP's barriers and energies differed from that code's by a mean 0.016 eV in r²SCAN+rVV10 (1.4% of their mean size), by 0.009 eV or less in HSE06-D3(BJ) and RPBE (under 1%), and by 0.031 eV in rev-vdW-DF2 (3%). In the 38 quickest of 64 cases that were repeated whole, r²SCAN+rVV10's values differed by a median 0.013 eV (1%). But three of those searches ended with another path or site, and had values up to fourfold, or 1.5 eV, apart. RPBE has no dispersion term, so can put a state that dispersion binds, as it does a large adsorbed molecule, far too high. The methods' agreement is therefore also counted without it."}], "members": [{"member": "acac", "note": "Its own record lists a doubt. Its largest rise ends at a product far above its lowest.", "r²SCAN+rVV10": -1.52, "HSE06-D3(BJ)": -1.65, "rev-vdW-DF2": -1.37, "RPBE": 0.16, "ωB97M-V on a cluster": -1.62}, {"member": "hfac", "r²SCAN+rVV10": -1.29, "HSE06-D3(BJ)": -1.09, "rev-vdW-DF2": -1.02, "RPBE": 0.68}], "agreement": {"margin": 0.03, "all methods but RPBE and ωB97M-V on a cluster": {"on_each_member's_sign": {"agree": 2, "disagree": 0}, "on_each_pair's_order": {"agree": 1, "disagree": 0}}, "all methods": {"on_each_member's_sign": {"agree": 0, "disagree": 2}, "on_each_pair's_order": {"agree": 1, "disagree": 0}}, "HSE06-D3(BJ) against r²SCAN+rVV10": {"on_each_member's_sign": {"agree": 2, "disagree": 0}, "on_each_pair's_order": {"agree": 1, "disagree": 0}, "mean_difference": 0.035, "mean_absolute_difference_as_percent_of_the_mean_size": 11.7, "mean_absolute_difference_in_changes_between_members_as_percent_of_their_mean_size": 143.5}, "rev-vdW-DF2 against r²SCAN+rVV10": {"on_each_member's_sign": {"agree": 2, "disagree": 0}, "on_each_pair's_order": {"agree": 1, "disagree": 0}, "mean_difference": 0.21, "mean_absolute_difference_as_percent_of_the_mean_size": 14.9, "mean_absolute_difference_in_changes_between_members_as_percent_of_their_mean_size": 52.2}, "RPBE against r²SCAN+rVV10": {"on_each_member's_sign": {"agree": 0, "disagree": 2}, "on_each_pair's_order": {"agree": 1, "disagree": 0}, "mean_difference": 1.83, "mean_absolute_difference_as_percent_of_the_mean_size": 129.9, "mean_absolute_difference_in_changes_between_members_as_percent_of_their_mean_size": 126.1}}}, {"quantity": "the reaction energy, in eV", "methods_and_checks": [{"for": ["acac"], "about": "Plane-wave PAW DFT on slabs in VASP 6.6.1, with no zero-point terms. A learned potential proposed the structures, r²SCAN+rVV10 converged them, and any other method is a single point on those. This sort of step missed our check against measurements. Against 4 measured apparent activation energies, of silanes with silica's OH and of water with Al–CH₃, with zero-point terms added, r²SCAN+rVV10 was off by 0.27 eV on average (31% of their mean size), and too low in 2. On the same structures the error was 0.26 eV (30%) in HSE06-D3(BJ), 0.28 eV (33%) in rev-vdW-DF2, 0.48 eV (56%) in RPBE. Of 5 differences over 0.3 eV between those cases, r²SCAN+rVV10 had the right sign in 3, and was off by 0.45 eV (55%) on average. One reference was measured in supercritical CO₂, and one is our slope through two measured rates. No barrier of a metal precursor, or on a nitride, was checked. As a rough test of energies, one molecule's ligand exchanges in r²SCAN+rVV10 released this share of a whole cycle's measured heat, which includes the film's condensation: 72% for Al₂O₃. These checks, and any counts of repeated searches, are from calculations in our DFT code, another code. On our DFT code's structures for 81 cases, VASP's barriers and energies differed from that code's by a mean 0.016 eV in r²SCAN+rVV10 (1.4% of their mean size), by 0.009 eV or less in HSE06-D3(BJ) and RPBE (under 1%), and by 0.031 eV in rev-vdW-DF2 (3%). In the 38 quickest of 64 cases that were repeated whole, r²SCAN+rVV10's values differed by a median 0.013 eV (1%). But three of those searches ended with another path or site, and had values up to fourfold, or 1.5 eV, apart. RPBE has no dispersion term, so can put a state that dispersion binds, as it does a large adsorbed molecule, far too high. The methods' agreement is therefore also counted without it. A value “on a cluster” is a hybrid's on the slab, corrected to the named method on a cluster that is cut from it, and so isn't independent of that hybrid's."}, {"for": ["hfac"], "about": "Plane-wave PAW DFT on slabs in VASP 6.6.1, with no zero-point terms. A learned potential proposed the structures, r²SCAN+rVV10 converged them, and any other method is a single point on those. This sort of step missed our check against measurements. Against 4 measured apparent activation energies, of silanes with silica's OH and of water with Al–CH₃, with zero-point terms added, r²SCAN+rVV10 was off by 0.27 eV on average (31% of their mean size), and too low in 2. On the same structures the error was 0.26 eV (30%) in HSE06-D3(BJ), 0.28 eV (33%) in rev-vdW-DF2, 0.48 eV (56%) in RPBE. Of 5 differences over 0.3 eV between those cases, r²SCAN+rVV10 had the right sign in 3, and was off by 0.45 eV (55%) on average. One reference was measured in supercritical CO₂, and one is our slope through two measured rates. No barrier of a metal precursor, or on a nitride, was checked. As a rough test of energies, one molecule's ligand exchanges in r²SCAN+rVV10 released this share of a whole cycle's measured heat, which includes the film's condensation: 72% for Al₂O₃. These checks, and any counts of repeated searches, are from calculations in our DFT code, another code. On our DFT code's structures for 81 cases, VASP's barriers and energies differed from that code's by a mean 0.016 eV in r²SCAN+rVV10 (1.4% of their mean size), by 0.009 eV or less in HSE06-D3(BJ) and RPBE (under 1%), and by 0.031 eV in rev-vdW-DF2 (3%). In the 38 quickest of 64 cases that were repeated whole, r²SCAN+rVV10's values differed by a median 0.013 eV (1%). But three of those searches ended with another path or site, and had values up to fourfold, or 1.5 eV, apart. RPBE has no dispersion term, so can put a state that dispersion binds, as it does a large adsorbed molecule, far too high. The methods' agreement is therefore also counted without it."}], "members": [{"member": "acac", "note": "Its own record lists a doubt. Its largest rise ends at a product far above its lowest.", "r²SCAN+rVV10": 0.29, "HSE06-D3(BJ)": 0.15, "rev-vdW-DF2": 0.35, "RPBE": 1.01}, {"member": "hfac", "r²SCAN+rVV10": 0.45, "HSE06-D3(BJ)": 0.4, "rev-vdW-DF2": 0.53, "RPBE": 1.18}], "agreement": {"margin": 0.03, "all methods but RPBE": {"on_each_member's_sign": {"agree": 2, "disagree": 0}, "on_each_pair's_order": {"agree": 1, "disagree": 0}}, "all methods": {"on_each_member's_sign": {"agree": 2, "disagree": 0}, "on_each_pair's_order": {"agree": 1, "disagree": 0}}, "HSE06-D3(BJ) against r²SCAN+rVV10": {"on_each_member's_sign": {"agree": 2, "disagree": 0}, "on_each_pair's_order": {"agree": 1, "disagree": 0}, "mean_difference": -0.095, "mean_absolute_difference_as_percent_of_the_mean_size": 25.7, "mean_absolute_difference_in_changes_between_members_as_percent_of_their_mean_size": 56.2}, "rev-vdW-DF2 against r²SCAN+rVV10": {"on_each_member's_sign": {"agree": 2, "disagree": 0}, "on_each_pair's_order": {"agree": 1, "disagree": 0}, "mean_difference": 0.07, "mean_absolute_difference_as_percent_of_the_mean_size": 18.9, "mean_absolute_difference_in_changes_between_members_as_percent_of_their_mean_size": 12.5}, "RPBE against r²SCAN+rVV10": {"on_each_member's_sign": {"agree": 2, "disagree": 0}, "on_each_pair's_order": {"agree": 1, "disagree": 0}, "mean_difference": 0.725, "mean_absolute_difference_as_percent_of_the_mean_size": 195.9, "mean_absolute_difference_in_changes_between_members_as_percent_of_their_mean_size": 6.3}}}]}